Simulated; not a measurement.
{"step": "CO2* → CO* + O*", "covered_by": "CO*, 12 in the cell, or 11.2 a nm²", "face": "RuAl(100)", "about": "Part of a network of reactions for the thermal atomic layer deposition of RuAl on itself. The slab was cut from the crystal at rev-vdW-DF2's lattice (a = 2.993 Å), and is 8.8 Å thick, with its lowest 57% of atoms held and Al outermost. In rev-vdW-DF2 it had the lowest surface energy of 8 endings of 5 low-index faces that aren't polar, each in its smallest cell, at chemical potentials midway between those of the film's equilibria with its two neighbouring solids. In rev-vdW-DF2's tests of this slab with Cl, CO and an adatom, a finer k-mesh than the energies' moved an energy of adsorption by up to 0.02 eV (0.9%), a wider cell (where the site was the same) by 0.02 eV (0.9%), and more held layers by 0.02 eV (1.2%), where the percentages are of those energies' mean size.", "method": "Plane-wave PAW DFT in our DFT code. rev-vdW-DF2 made the structures and vibrations, from starts that learned potentials proposed, and r²SCAN+rVV10, optB88-vdW and RPBE are single points on those structures. optB88-vdW is close kin to rev-vdW-DF2, so their agreement shows little. RPBE has no dispersion, so it binds large fragments too weakly, to the slab and to each other. A star marks what is adsorbed. Energies are electronic, with no zero-point energy unless they say so. PET-MAD ran with D3 dispersion. The slab is Al48Ru36, with its lowest 48 atoms held, in a cell of 1.07 nm² by 27.5 Å, with a dipole correction. Its k-mesh is 2×2 shifted for structures and 3×3 for energies, which are extrapolated from a Gaussian smearing of 0.2 eV. Each energy had a search for lower electronic states. rev-vdW-DF2's also tested for a magnet, and the other methods have spin only where it found one. In a bond or a structure the slab's atoms are marked (s) and the layer's (l), and z is from the slab's highest atom under the layer alone. Atoms count as bonded within 1.22 times the sum of their covalent radii plus 0.1 Å, and hollows of different stacking aren't told apart. Wavenumbers are with the slab held still, so by the reduced mass the stretch of a bond to one of its atoms is too low, by up to about half where that atom is much the lighter. The layer is held still too, so the stretch of a heavy atom's bond to one of its light atoms can be several times too low. The layer's copies are spectators, and whatever the equation names is added to them. Every structure has that same count, which stay whole on the slab but are arranged anew, and its energy is taken against the layer alone, as its own search arranged it, which needn't be the lowest way. What is added can squeeze the spectators into the rest of a small cell, which can cost more than on a wide face at this coverage. Only a metal atom that is added, bare or in a complex, may bond to spectators, and not if one of its ligands is their like. Any other bond to one counts as another species, and so as another step. Whether such a layer would form, or last at a process's temperature, isn't tested here. Each reactant and product is at its lowest found, in a cell of its own with the whole layer.", "the_layer_alone_in_rev-vdW-DF2": {"copies_by_their_bonds": {"C to 1 Al": 12}}, "search": "The learned potential PET-MAD began 18 scans and 40 guesses with the bonds half made, tried tops in 64 further arrangements of the spectators, and refined the lowest. DFT tried 1 of its lowest paths, and a lower one may exist. Moves between sites, of the spectators too, are taken to be faster than the step.", "known_errors": ["Against 15 barriers of small molecules on Ru, Rh, Ir and NiAl, derived from measurements (three are those of functionals that match molecular beams, one of them RPBE), the mean absolute error was 0.41 eV (46% of the mean size) in rev-vdW-DF2, 0.50 (55%) in r²SCAN+rVV10, 0.35 (39%) in optB88-vdW and 0.16 (18%) in RPBE. On average rev-vdW-DF2 put the 7 from the gas 0.56 eV (77%) too low, the 5 splittings on the surface 0.29 eV (31%) too low and the 3 recombinations 0.28 eV (22%) too high. In rev-vdW-DF2, 29 differences between them of over 0.2 eV (0.87 on average) were 58% off, and 86% had the right sign. So rev-vdW-DF2 missed our pass mark (0.2 eV and 25%, with differences under 50% off and 85% right in sign). RPBE met it. Trends between faces are barely tested. No measured case had a halogen, a precursor or a large ligand, or was on Mo or a silicide.", "That check is of clean faces. Among spectators only two values were checked, water's binding among O on Ru and CO's barrier to burning among O on Rh (with 0.44 of a layer, against the measured 0.5), and the mean absolute error was 0.18 eV (20% of the mean size) in rev-vdW-DF2, 0.33 (37%) in r²SCAN+rVV10, 0.18 (21%) in optB88-vdW and 0.27 (30%) in RPBE. These are too few for a pass.", "A lower arrangement may exist. A fragment that is no step's reactant has seldom had such a start.", "Of 161 random states and tops on covered faces, a search twice as long from another seed found one lower by over 0.1 eV for 29 (18%), by 1.12 eV at most, and only a higher one for 25. It found one for 1 of the 2 that had none.", "In 14 random cases with no spin in the narrower cells, VASP's r²SCAN+rVV10 gave the saddles' heights over their two ends within 0.008 eV of this program's on average (1.0% of their mean size), and 0.04 eV at worst."], "outcome": "The top is a saddle that was converged on DFT's forces, with a negative curvature along its mode. DFT relaxations from its two sides gave the structures before and after it. Those could stop at 0.05 eV/Å, so either may be a shelf and no true minimum.", "top_above_the_reactants_eV": {"covered": {"rev-vdW-DF2": 0.96, "r²SCAN+rVV10": 0.69, "optB88-vdW": 1.04, "RPBE": 2.3, "range": "1.61 eV, 129% of their mean size (0.35 eV without RPBE)"}, "clean": {"rev-vdW-DF2": 0.96, "r²SCAN+rVV10": 1.18, "optB88-vdW": 0.84, "RPBE": 0.79}}, "top_above_the_free_molecule_eV": {"covered": {"rev-vdW-DF2": 0.85, "r²SCAN+rVV10": 0.55, "optB88-vdW": 0.86, "RPBE": 2.34, "range": "1.79 eV, 156% of their mean size (0.31 eV without RPBE)", "signs": "agree"}, "clean": {"rev-vdW-DF2": -0.71, "r²SCAN+rVV10": -0.6, "optB88-vdW": -0.84, "RPBE": -0.11}}, "top_above_the_products_eV": {"covered": {"rev-vdW-DF2": 0.12, "r²SCAN+rVV10": -0.01, "optB88-vdW": 0.23, "RPBE": 0.82, "range": "0.83 eV, 281% of their mean size (0.24 eV without RPBE)"}, "clean": {"rev-vdW-DF2": 0.49, "r²SCAN+rVV10": 0.46, "optB88-vdW": 0.57, "RPBE": 0.61}}, "reaction_energy_eV": {"covered": {"rev-vdW-DF2": 0.85, "r²SCAN+rVV10": 0.7, "optB88-vdW": 0.81, "RPBE": 1.48, "range": "0.78 eV, 81% of their mean size (0.15 eV without RPBE)", "signs": "agree"}, "clean": {"rev-vdW-DF2": 0.47, "r²SCAN+rVV10": 0.71, "optB88-vdW": 0.27, "RPBE": 0.18}}, "rise_of_the_top_from_the_clean_face_eV": {"rev-vdW-DF2": 1.55, "r²SCAN+rVV10": 1.15, "optB88-vdW": 1.71, "RPBE": 2.44, "range": "1.29 eV, 75% of their mean size (0.56 eV without RPBE)", "signs": "agree"}, "rates": {"about": "By transition-state theory, at kT/h over the highest in free energy of the top and the two sides, with no tunnelling, diffusion or count of equivalent paths. Where two fragments meet, a constant is per site, and is to be multiplied by both coverages. The adsorbate's atoms vibrate harmonically on a rigid slab, with imaginary modes and those under 50 cm⁻¹ raised to that, which understates the entropy of what is loosely bound. They leave out the layer's own vibrations and the entropy of its arrangements.", "°C": [200, 300, 400], "forward": {"rev-vdW-DF2_zero_point_change_to_the_top_eV": -0.07, "rev-vdW-DF2_prefactor_over_the_top_at_300_°C_per_s": "5.1e+10", "log10_rate_constant_per_s": {"rev-vdW-DF2": [1.2, 2.8, 4.0], "r²SCAN+rVV10": [4.0, 5.2, 6.0], "optB88-vdW": [0.3, 2.1, 3.4], "RPBE": [-13.1, -8.9, -6.0], "range": [17.1, 14.1, 12.0], "range_without_RPBE": [3.7, 3.1, 2.6]}}, "backward": {"rev-vdW-DF2_zero_point_change_to_the_top_eV": 0.03, "rev-vdW-DF2_prefactor_over_the_top_at_300_°C_per_s": "1.7e+10", "log10_rate_constant_per_s": {"rev-vdW-DF2": [8.7, 8.9, 9.1], "r²SCAN+rVV10": [10.0, 10.0, 10.0], "optB88-vdW": [7.5, 7.9, 8.2], "RPBE": [1.2, 2.7, 3.8], "range": [8.8, 7.3, 6.2], "range_without_RPBE": [2.5, 2.1, 1.8]}}, "from_the_gas": {"about": "Of an ideal gas that is trapped at every collision, and then either leaves or takes this step, on 15 sites a nm². It assumes a free way to where the path begins, which may be a ready hole in the layer, so the real chance may be orders of magnitude lower.", "collisions_per_site_and_s_at_10_Pa": [12000.0, 11000.0, 10000.0], "log10_chance_per_collision_if_the_way_in_is_free": {"rev-vdW-DF2": [-11.8, -10.2, -9.0], "r²SCAN+rVV10": [-8.7, -7.6, -6.8], "optB88-vdW": [-12.0, -10.4, -9.2], "RPBE": [-27.7, -23.3, -20.2], "range": [19.0, 15.7, 13.4], "range_without_RPBE": [3.3, 2.8, 2.4]}}}, "in_rev-vdW-DF2": {"apart": {"CO2*": "it lies clear of the slab", "CO*": "it lies clear of the slab", "O*": "O to 2 Al and 1 Ru"}, "along_the_path": {"before": {"eV_against_the_top_on_the_structures_mesh": -0.64, "parting_C2–O3_Å": 1.38, "bonded": "C to 1 Al; O to 1 Al"}, "top": {"eV_against_the_top_on_the_structures_mesh": 0.0, "parting_C2–O3_Å": 1.83, "bonded": "C to 1 Al; O to 2 Al"}, "after": {"eV_against_the_top_on_the_structures_mesh": -0.35, "parting_C2–O3_Å": 2.43, "bonded": "C to 1 Al; O to 2 Al and 1 Ru"}}, "at_the_top": {"bonds_to_the_slab_Å": {"C2–Al(s)": [2.01], "O3–Al(s)": [1.75, 2.15]}, "own_bonds_Å": {"O1–C2": 1.16}, "bader_charge_e": -1.58, "bader_charges_e": {"O1": -1.09, "C2": 0.84, "O3": -1.33}, "work_function_eV": {"the_layer_alone": 5.19, "with_it": 5.34}, "wavenumbers_cm-1": "178i 86 136 212 278 353 441 612 1977", "to_the_nearest_spectators_Å": ["O3–C(l) 2.36", "C2–O(l) 2.71", "C2–O(l) 2.77"], "structure_Å": "O1 0.00 0.00 3.46; C2 0.02 -0.12 2.31; O3 1.27 0.91 1.47; Al(s) 0.01 -0.41 0.32; Al(s) 1.41 1.71 -0.09; C(l) 3.50 0.33 1.97; O(l) -2.38 -1.37 2.19; O(l) 0.04 -2.89 2.24"}}, "notes": ["CO2* is bound differently on the clean face (O to 1 Al (×2); C to 4 Al and 1 Ru), so the two faces' values are of unlike states.", "CO* is bound differently on the clean face (C to 1 Al), so the two faces' values are of unlike states."], "doubts": ["Some of these results are doubtful; see the notes after them."], "notes_on_the_results": {"doubts": ["In rev-vdW-DF2 1 of 6 starts of CO2* didn't stay as they were. The lowest of those bonded to a spectator, or changed or pushed off one, 0.09 eV above the given state."]}, "run_times": ["a search for a fragment's layers with the learned potential PET-MAD (132 atoms): 3,800 s on 16 vCPUs (AMD EPYC).", "anneals by molecular dynamics, and relaxations with a learned potential, and not DFT (108 atoms): 190 s on one shared H100.", "relaxations with a learned potential, and not DFT (108 atoms): 2 s on one shared H100.", "rev-vdW-DF2 relaxation of a slab in our DFT code, 5 runs (108 atoms): 61 to 278 s each on 16 vCPUs (AMD EPYC, Intel Xeon).", "rev-vdW-DF2 single point on a slab in our DFT code, with a search for lower electronic states, 4 runs (108 to 111 atoms): 46 to 470 s each on 16 vCPUs (AMD EPYC, Intel Xeon).", "a search for a fragment's poses with the learned potential PET-MAD (87 atoms): 324 s on 16 vCPUs (AMD EPYC).", "a search for a step's saddles with the learned potential PET-MAD, 2 runs (87 to 111 atoms): 698 to 2,428 s each on 16 vCPUs (AMD EPYC, Intel Xeon).", "a search for a fragment's poses among spectators with the learned potential PET-MAD (111 atoms): 440 s on 16 vCPUs (AMD EPYC).", "rev-vdW-DF2 search for a saddle and its ends in our DFT code, with the learned potential PET-MAD choosing the steps (111 atoms): 1,054 s on 16 vCPUs (Intel Xeon).", "r²SCAN+rVV10 single point on a slab in our DFT code, with a search for lower electronic states, 2 runs (108 to 111 atoms): 197 to 243 s each on 16 vCPUs (Intel Xeon).", "optB88-vdW single point on a slab in our DFT code, with a search for lower electronic states, 2 runs (108 to 111 atoms): 95 s each on 16 vCPUs (Intel Xeon).", "RPBE single point on a slab in our DFT code, with a search for lower electronic states, 2 runs (108 to 111 atoms): 30 to 40 s each on 16 vCPUs (AMD EPYC).", "rev-vdW-DF2 force constants of an adsorbate by finite differences in our DFT code (111 atoms): 580 s on 16 vCPUs (Intel Xeon)."]}